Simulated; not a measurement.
{"formula": "Pd3Pt2", "space_group": "I4/mmm", "property": "band gap", "method": {"name": "HSE06, without phonons or spin–orbit coupling", "program": "dft", "known_error": "In our tests HSE06 closed several narrow gaps, of up to 0.3 eV, and an optical one of 0.75 eV. A zero can also be false where the real crystal has a lower symmetry."}, "notes": ["The remaining notes are on the crystal's structure and ground state.", "The magnetic orders were compared without spin–orbit coupling, which is strong on Pt, and can change which is lowest."], "caution": "The crystal's structure or ground state is in some doubt; see the notes after the results.", "values": {"band_gap_eV": 0.0}, "structure": {"cell": {"a": 2.766, "c": 19.708}, "sites": [["Pd", "2a", 0, 0, 0], ["Pd", "4e", 0, 0, 0.2001], ["Pt", "4e", 0, 0, 0.4]], "relaxed_in": "r²SCAN", "starting_structure": "a calculated one from the Alexandria database"}, "ground_state": {"method": "r²SCAN", "program": "dft", "energy_above_hull_meV_per_atom": 12, "band_gap_eV": 0.0, "band_gap_with_spin_orbit_eV": 0.0, "magnetic_order": "ferromagnetic"}, "notes_on_the_results": {"notes": ["Neither spin has a gap at the Fermi level in HSE06.", "The remaining notes are on the crystal's structure and ground state.", "DFT often gives a metal weak moments that the real one lacks, so this one's may not be real.", "Spin–orbit coupling takes the ground state's largest spin moment from 0.44 to 0.26 μB."]}, "run_times": {"this_property": ["HSE06 single point with band energies (5 atoms, 200 k-points, bands at 8 k-points, spin-polarised): 4.1 min on 16 vCPUs (AMD EPYC).", "HSE06 single point (5 atoms, 200 k-points, spin-polarised): 34 s on 16 vCPUs (AMD EPYC).", "Together these used 75 vCPU-minutes."]}}